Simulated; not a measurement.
{"formula": "Ca2Au2Sn", "space_group": "C2/c", "property": "relaxed structure and formation energy", "method": {"name": "r²SCAN", "program": "dft", "known_error": "On alloys and other crystals with few anions or none in our tests, it missed measured formation enthalpies by 0.05 eV per atom and volumes by 1.5% on average. Its competing phases and elements may have used any of our builds. Put on one zero, their energies agreed within 0.13 meV per atom in nine of ten, but about one magnetic run in fifty ended in another state."}, "notes": ["A learned potential took the relaxation's first steps, and DFT finished it. No distortion of lower symmetry was looked for, except any that an order of spins or orbitals brings, so the crystal may be unstable against one.", "The values with spin–orbit coupling rest on a further run, with no atom moved. All the others leave it out.", "The hull is built from a list of measured and predicted phases of these elements, in the same method. Most of those were relaxed by a learned potential and then loosely by DFT, which in a few left the potential's cell as it was.", "In our tests the cohesive energies of 22 transition metals missed by 0.4 eV per atom on average, and a compound carries its elements' errors in proportion.", "The states at the Fermi level are averaged over about 0.1 eV.", "The formation energy is relative to fcc Ca, fcc Au and grey Sn.", "r²SCAN puts grey tin, the reference for Sn, about 0.1 eV per atom too far below white tin, the metal (against the real difference in Mehl et al., arXiv:2010.07168). So a metal's formation energy can be about 0.1 eV too high for each Sn atom, as our fit to measured intermetallics also finds, with a wide scatter. That changes its energy above the hull only where elemental Sn is a competing phase."], "structure": {"cell": {"a": 10.413, "b": 5.787, "c": 8.358, "beta": 105.79}, "sites": [["Ca", "8f", 0.1528, 0.1458, 0.1509], ["Au", "8f", 0.1352, 0.3696, 0.4905], ["Sn", "4e", 0, 0.6896, 0.25]], "relaxed_in": "r²SCAN", "before_relaxation": {"source": "a calculated one from the Alexandria database", "space_group": "C2/c", "cell": {"a": 10.491, "b": 5.835, "c": 8.418, "beta": 106.05}, "sites": [["Ca", "8f", 0.1528, 0.1453, 0.1505], ["Au", "8f", 0.1332, 0.3674, 0.4888], ["Sn", "4e", 0, 0.6947, 0.25]]}}, "values": {"formation_energy_eV_per_atom": -0.798, "energy_above_hull_meV_per_atom": 30, "cohesive_energy_eV_per_atom": 3.65, "band_gap_eV": 0.0, "states_at_fermi_level_per_eV_per_atom": 0.29, "unenhanced_sommerfeld_coefficient_mJ_per_K2_per_mol_of_atoms": 0.67, "density_g_per_cm3": 8.12, "volume_Å3_per_atom": 24.23, "magnetic_order": "none", "formation_energy_with_spin_orbit_eV_per_atom": -0.806, "band_gap_with_spin_orbit_eV": 0.0, "states_at_fermi_level_with_spin_orbit_per_eV_per_atom": 0.3, "dimensions_of_bonding": 3, "is_polar": false, "nearest_neighbours_Å": {"Au–Au": 2.73, "Au–Sn": 2.81, "Ca–Au": 3.09}, "neighbours": {"Ca": "6 Au at 3.09 to 3.26 Å, 4 Sn at 3.30 to 3.72 Å and 5 Ca at 3.66 to 3.97 Å", "Au": "2 Au at 2.73 and 3.24 Å, 2 Sn at 2.81 and 2.91 Å and 6 Ca at 3.09 to 3.26 Å", "Sn": "4 Au (2 at 2.81 and 2 at 2.91 Å) and 6 Ca (2 at 3.30, 2 at 3.43 and 2 at 3.49 Å) [2 more Ca at 3.72 Å]"}, "lowest_mixture_of_other_formulas": [{"formula": "Ca3Au3Sn", "space_group": "Pnma", "share_of_atoms": 0.7, "formation_energy_eV_per_atom": -0.839, "structure_is_by_analogy": true}, {"formula": "CaAuSn", "space_group": "Pnma", "share_of_atoms": 0.3, "formation_energy_eV_per_atom": -0.802, "structure_is_from": "the Materials Project"}], "energy_above_that_mixture_meV_per_atom": 30}, "notes_on_the_results": {"notes": ["Another structure of this formula, one built by analogy with a form of Ca₂Au₂Pb, in space group P4/mbm, lies 17 meV per atom above the crystal.", "No lower state came from starting with parallel spins.", "Its electrons could fill whole bands, but these overlap the next by at least 0.74 eV."]}, "run_times": {"relaxation_and_ground_state": ["The learned potential PET-MAD, first guess at the structure, which DFT may not use (10 atoms): 13 s on 4 vCPUs (AMD EPYC).", "r²SCAN single point, 2 runs (10 atoms): 18 s (144 k-points, light settings) and 25 s (48 k-points, spin-polarised) on 4 vCPUs (Intel Xeon).", "r²SCAN single point, 3 runs (10 atoms): from 8 s (405 k-points) to 13 s (144 k-points, spin-polarised, light settings) on 16 vCPUs, summing to 34 s.", "r²SCAN relaxation (10 atoms, 192 k-points, 6 steps): 29 s on 16 vCPUs (Intel Xeon).", "r²SCAN single point with band energies (10 atoms, 200 k-points, bands at 268 k-points): 12 s on 16 vCPUs (AMD EPYC).", "r²SCAN single point with density of states (10 atoms, 75 k-points, 600-point k-mesh for the density of states): 10 s on 16 vCPUs (Intel Xeon).", "r²SCAN+SOC single point with density of states (10 atoms, 75 k-points, 600-point k-mesh for the density of states): 34 s on 16 vCPUs (AMD EPYC).", "Together these used 35 vCPU-minutes."]}}